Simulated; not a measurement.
{"series": "Capture at the (0/-1) level of Ga_In in bixbyite In₂O₃, alone and with a neighbouring defect", "what_changes": "the neighbour", "about": "These values are gathered from the members' own records, and the series may have further members that aren't given here. A pair of members is compared in the methods that have both. The methods disagree on it if two put it in opposite orders, each by more than any stated margin, and it's otherwise too close to tell if one is within that margin. Signs are counted likewise. A percentage is null where the mean size is within the margin. Agreement between methods doesn't show that they're right.", "quantities": [{"quantity": "the level above the valence band, in eV", "methods_and_checks": ["DFT, in supercells of 120 to 224 sites, with the screened hybrid HSE06, r²SCAN with 1/ε∞ of exact exchange (DD-r²SCAN), the middle-range hybrid HISS and plain r²SCAN. Each has its own band edges and its own curves, along the line between the two charges' minima. A small v is a vacancy. HSE06's levels passed their lab check, missing 55 measured ones, mostly in Si, Ge and GaN, by 0.13 eV on average (10% of the gap), while HISS's and r²SCAN's failed it. HSE06's differences within a host missed by 0.14 eV, nearly their own mean size, its only three in oxides were about 0.4 eV too shallow, and no gate oxide or silicon nitride was checked."], "members": [{"member": "Ga_In–v_In", "note": "It lies on site 2 of In's 2 kinds (6 O at a mean 2.19 Å in the crystal) and site 2 of In's 2 kinds (6 O at a mean 2.19 Å in the crystal). Its own record has further notes.", "HSE06": 2.21, "DD-r²SCAN": 2.67, "HISS": 2.69, "r²SCAN": 1.4}, {"member": "Ga_In–N_O", "note": "It lies on site 2 of In's 2 kinds (6 O at a mean 2.19 Å in the crystal). Its own record has further notes.", "HSE06": 2.09, "DD-r²SCAN": 2.71, "HISS": 2.71, "r²SCAN": 1.45}, {"member": "Ga_In–F_i", "note": "It lies on site 1 of In's 2 kinds (6 O at a mean 2.18 Å in the crystal).", "HSE06": 1.19, "DD-r²SCAN": 1.76, "HISS": 1.74, "r²SCAN": 0.5}, {"member": "Ga_In–Zn_In", "note": "It lies on site 1 of In's 2 kinds (6 O at a mean 2.18 Å in the crystal) and site 2 of In's 2 kinds (6 O at a mean 2.19 Å in the crystal). Its own record has further notes. The search for starts, in HSE06 or r²SCAN, met a state well under its own lowest Ga_In–Zn_In(0), at this charge or another, in which the host had rearranged further or another defect had formed. That state wasn't taken as a start.", "HSE06": 1.01, "DD-r²SCAN": 1.58, "HISS": 1.55}], "agreement": {"margin": 0.03, "all methods": {"on_each_member's_sign": {"agree": 4, "disagree": 0}, "on_each_pair's_order": {"agree": 5, "disagree": 1}}, "DD-r²SCAN against HSE06": {"on_each_member's_sign": {"agree": 4, "disagree": 0}, "on_each_pair's_order": {"agree": 5, "disagree": 1}, "mean_difference": 0.555, "mean_absolute_difference_as_percent_of_the_mean_size": 34.2, "mean_absolute_difference_in_changes_between_members_as_percent_of_their_mean_size": 10.7}, "HISS against HSE06": {"on_each_member's_sign": {"agree": 4, "disagree": 0}, "on_each_pair's_order": {"agree": 5, "disagree": 0, "too_close_to_tell": 1}, "mean_difference": 0.548, "mean_absolute_difference_as_percent_of_the_mean_size": 33.7, "mean_absolute_difference_in_changes_between_members_as_percent_of_their_mean_size": 9.6}, "r²SCAN against HSE06": {"on_each_member's_sign": {"agree": 3, "disagree": 0}, "on_each_pair's_order": {"agree": 2, "disagree": 1}, "mean_difference": -0.713, "mean_absolute_difference_as_percent_of_the_mean_size": 39.0, "mean_absolute_difference_in_changes_between_members_as_percent_of_their_mean_size": 16.7}}}, {"quantity": "the mean of the two charges' relaxation energies, in eV", "methods_and_checks": ["DFT, in supercells of 120 to 224 sites, with the screened hybrid HSE06, r²SCAN with 1/ε∞ of exact exchange (DD-r²SCAN), the middle-range hybrid HISS and plain r²SCAN. Each has its own band edges and its own curves, along the line between the two charges' minima. A small v is a vacancy. These missed their lab check: 20 in HSE06, mostly in GaN, were too large by 0.17 eV on average (53% of their mean), as an offset and not a factor, though changes within a host were good to 28%."], "members": [{"member": "Ga_In–v_In", "note": "It lies on site 2 of In's 2 kinds (6 O at a mean 2.19 Å in the crystal) and site 2 of In's 2 kinds (6 O at a mean 2.19 Å in the crystal). Its own record has further notes.", "HSE06": 1.42, "DD-r²SCAN": 1.51, "HISS": 1.61, "r²SCAN": 1.07}, {"member": "Ga_In–N_O", "note": "It lies on site 2 of In's 2 kinds (6 O at a mean 2.19 Å in the crystal). Its own record has further notes.", "HSE06": 1.03, "HISS": 1.24, "r²SCAN": 0.85}, {"member": "Ga_In–F_i", "note": "It lies on site 1 of In's 2 kinds (6 O at a mean 2.18 Å in the crystal). HSE06's and r²SCAN's rest on an extended curve.", "HSE06": 1.44, "DD-r²SCAN": 1.54, "HISS": 1.65}, {"member": "Ga_In–Zn_In", "note": "It lies on site 1 of In's 2 kinds (6 O at a mean 2.18 Å in the crystal) and site 2 of In's 2 kinds (6 O at a mean 2.19 Å in the crystal). Its own record has further notes.", "HSE06": 0.98, "HISS": 1.31}]}, {"quantity": "the classical barrier to capturing an electron, in eV, where the level is in the gap and the curves give one under 2.5", "methods_and_checks": ["DFT, in supercells of 120 to 224 sites, with the screened hybrid HSE06, r²SCAN with 1/ε∞ of exact exchange (DD-r²SCAN), the middle-range hybrid HISS and plain r²SCAN. Each has its own band edges and its own curves, along the line between the two charges' minima. A small v is a vacancy. These missed their lab check: half of 16 in HSE06 were 0.12 to 2.3 eV where the measured activation energy is under 0.09, so a high one doesn't show that the real capture is slow."], "members": [{"member": "Ga_In–v_In", "note": "It lies on site 2 of In's 2 kinds (6 O at a mean 2.19 Å in the crystal) and site 2 of In's 2 kinds (6 O at a mean 2.19 Å in the crystal). Its own record has further notes.", "DD-r²SCAN": 0.08, "HISS": 0.09}, {"member": "Ga_In–N_O", "note": "It lies on site 2 of In's 2 kinds (6 O at a mean 2.19 Å in the crystal). Its own record has further notes.", "HSE06": 0.08, "DD-r²SCAN": 0.03, "HISS": 0.04}, {"member": "Ga_In–F_i", "note": "It lies on site 1 of In's 2 kinds (6 O at a mean 2.18 Å in the crystal).", "HSE06": 0.01, "DD-r²SCAN": 0.0, "HISS": 0.0, "r²SCAN": 0.02}, {"member": "Ga_In–Zn_In", "note": "It lies on site 1 of In's 2 kinds (6 O at a mean 2.18 Å in the crystal) and site 2 of In's 2 kinds (6 O at a mean 2.19 Å in the crystal). Its own record has further notes.", "HSE06": 0.04, "DD-r²SCAN": 0.09, "HISS": 0.07}]}, {"quantity": "the classical barrier to capturing a hole, in eV, where the level is in the gap and the curves give one under 2.5", "methods_and_checks": ["DFT, in supercells of 120 to 224 sites, with the screened hybrid HSE06, r²SCAN with 1/ε∞ of exact exchange (DD-r²SCAN), the middle-range hybrid HISS and plain r²SCAN. Each has its own band edges and its own curves, along the line between the two charges' minima. A small v is a vacancy. These missed their lab check: half of 16 in HSE06 were 0.12 to 2.3 eV where the measured activation energy is under 0.09, so a high one doesn't show that the real capture is slow."], "members": [{"member": "Ga_In–v_In", "note": "It lies on site 2 of In's 2 kinds (6 O at a mean 2.19 Å in the crystal) and site 2 of In's 2 kinds (6 O at a mean 2.19 Å in the crystal). Its own record has further notes. HSE06's, DD-r²SCAN's, HISS's and r²SCAN's rest on an extended curve.", "r²SCAN": 0.09}, {"member": "Ga_In–N_O", "note": "It lies on site 2 of In's 2 kinds (6 O at a mean 2.19 Å in the crystal). Its own record has further notes."}, {"member": "Ga_In–F_i", "note": "It lies on site 1 of In's 2 kinds (6 O at a mean 2.18 Å in the crystal). HSE06's, DD-r²SCAN's, HISS's and r²SCAN's rest on an extended curve.", "HSE06": 0.0, "DD-r²SCAN": 0.02, "HISS": 0.0, "r²SCAN": 0.05}, {"member": "Ga_In–Zn_In", "note": "It lies on site 1 of In's 2 kinds (6 O at a mean 2.18 Å in the crystal) and site 2 of In's 2 kinds (6 O at a mean 2.19 Å in the crystal). Its own record has further notes. HSE06's and HISS's rest on an extended curve.", "HSE06": 0.01, "HISS": 0.01}]}]}